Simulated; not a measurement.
{"series": "Capture at the (+1/0) level of defects on a site of Si in 4H-SiC", "what_changes": "the atom that is put in", "about": "These values are gathered from the members' own records, and the series may have further members that aren't given here. A pair of members is compared in the methods that have both. The methods disagree on it if two put it in opposite orders, each by more than any stated margin, and it's otherwise too close to tell if one is within that margin. Signs are counted likewise. A percentage is null where the mean size is within the margin. Agreement between methods doesn't show that they're right.", "quantities": [{"quantity": "the level above the valence band, in eV", "methods_and_checks": ["DFT, in supercells of 120 to 224 sites, with the screened hybrid HSE06, r²SCAN with 1/ε∞ of exact exchange (DD-r²SCAN), the middle-range hybrid HISS and plain r²SCAN. Each has its own band edges and its own curves, along the line between the two charges' minima. A small v is a vacancy. HSE06's levels passed their lab check, missing 55 measured ones, mostly in Si, Ge and GaN, by 0.13 eV on average (10% of the gap), while HISS's and r²SCAN's failed it. HSE06's differences within a host missed by 0.14 eV, nearly their own mean size, its only three in oxides were about 0.4 eV too shallow, and no gate oxide or silicon nitride was checked."], "members": [{"member": "Mg_Si", "note": "It lies on the quasi-cubic site of Si.", "HSE06": 0.32, "HISS": 0.52, "r²SCAN": 0.03}, {"member": "S_Si", "note": "It lies on the quasi-cubic site of Si. Its own record has further notes.", "DD-r²SCAN": 2.4, "HISS": 2.56, "r²SCAN": 1.85}, {"member": "Ca_Si", "note": "It lies on the quasi-cubic site of Si. Its own record has further notes.", "HSE06": 0.58}, {"member": "V_Si", "note": "It lies on the quasi-cubic site of Si.", "DD-r²SCAN": 1.2, "r²SCAN": 0.98}, {"member": "Mn_Si", "note": "It lies on the hexagonal site of Si.", "HSE06": 1.04, "DD-r²SCAN": 1.18, "HISS": 1.11, "r²SCAN": 0.99}, {"member": "Fe_Si", "note": "It lies on the hexagonal site of Si. Its own record has further notes.", "HSE06": 0.47, "DD-r²SCAN": 0.6, "HISS": 0.53}, {"member": "Co_Si", "note": "It lies on the hexagonal site of Si. Its own record has further notes.", "DD-r²SCAN": 0.95, "HISS": 0.85, "r²SCAN": 0.79}, {"member": "Ni_Si", "note": "It lies on the hexagonal site of Si.", "DD-r²SCAN": 0.52, "HISS": 0.46, "r²SCAN": 0.32}, {"member": "Cu_Si", "note": "It lies on the hexagonal site of Si. Its own record has further notes. It's outside the gap in r²SCAN.", "HSE06": 0.08, "r²SCAN": -0.02}, {"member": "Zn_Si", "note": "It lies on the hexagonal site of Si. Its own record has further notes. It's outside the gap in r²SCAN.", "DD-r²SCAN": 0.36, "r²SCAN": -0.02}, {"member": "Y_Si", "note": "It lies on the quasi-cubic site of Si. Its own record has further notes. It's outside the gap in r²SCAN.", "HISS": 0.49, "r²SCAN": -0.04}, {"member": "Nb_Si", "note": "It lies on the quasi-cubic site of Si.", "HSE06": 2.1, "DD-r²SCAN": 2.22, "HISS": 2.28}, {"member": "Mo_Si", "note": "It lies on the quasi-cubic site of Si.", "HSE06": 1.19, "DD-r²SCAN": 1.24, "HISS": 1.3, "r²SCAN": 0.88}, {"member": "Tc_Si", "note": "It lies on the quasi-cubic site of Si.", "DD-r²SCAN": 1.85, "HISS": 1.83}, {"member": "Ru_Si", "note": "It lies on the hexagonal site of Si.", "HSE06": 0.71, "DD-r²SCAN": 0.88, "HISS": 0.89, "r²SCAN": 0.46}, {"member": "Rh_Si", "note": "It lies on the hexagonal site of Si.", "HSE06": 1.57, "DD-r²SCAN": 1.7}, {"member": "Pd_Si", "note": "It lies on the hexagonal site of Si.", "HSE06": 0.94, "HISS": 1.1}, {"member": "Ag_Si", "note": "It lies on the hexagonal site of Si.", "HSE06": 0.3, "HISS": 0.42, "r²SCAN": 0.12}, {"member": "Cd_Si", "note": "It lies on the hexagonal site of Si.", "HSE06": 0.47, "DD-r²SCAN": 0.64, "HISS": 0.73, "r²SCAN": 0.2}, {"member": "Ta_Si", "note": "It lies on the quasi-cubic site of Si.", "HSE06": 2.51, "DD-r²SCAN": 2.65, "HISS": 2.78, "r²SCAN": 2.17}, {"member": "W_Si", "note": "It lies on the quasi-cubic site of Si.", "DD-r²SCAN": 1.75, "HISS": 1.89}, {"member": "Re_Si", "note": "It lies on the quasi-cubic site of Si.", "HSE06": 1.97, "DD-r²SCAN": 2.18, "HISS": 2.24, "r²SCAN": 1.68}, {"member": "Os_Si", "note": "It lies on the quasi-cubic site of Si. Its own record has further notes.", "HSE06": 1.11}, {"member": "Ir_Si", "note": "It lies on the hexagonal site of Si.", "HSE06": 1.77, "HISS": 2.01}, {"member": "Pt_Si", "note": "It lies on the hexagonal site of Si. Its own record has further notes.", "HSE06": 1.13, "r²SCAN": 0.86}, {"member": "Au_Si", "note": "It lies on the hexagonal site of Si.", "HSE06": 0.49, "HISS": 0.6}, {"member": "Hg_Si", "note": "It lies on the hexagonal site of Si.", "HSE06": 0.53, "DD-r²SCAN": 0.71, "HISS": 0.79}]}, {"quantity": "the mean of the two charges' relaxation energies, in eV", "methods_and_checks": ["DFT, in supercells of 120 to 224 sites, with the screened hybrid HSE06, r²SCAN with 1/ε∞ of exact exchange (DD-r²SCAN), the middle-range hybrid HISS and plain r²SCAN. Each has its own band edges and its own curves, along the line between the two charges' minima. A small v is a vacancy. These missed their lab check: 20 in HSE06, mostly in GaN, were too large by 0.17 eV on average (53% of their mean), as an offset and not a factor, though changes within a host were good to 28%."], "members": [{"member": "Mg_Si", "note": "It lies on the quasi-cubic site of Si.", "HSE06": 0.31, "DD-r²SCAN": 0.34, "HISS": 0.43}, {"member": "S_Si", "note": "It lies on the quasi-cubic site of Si. Its own record has further notes.", "HSE06": 0.43, "HISS": 0.49}, {"member": "Ca_Si", "note": "It lies on the quasi-cubic site of Si. Its own record has further notes. HSE06's rests on an extended curve. In HSE06, DD-r²SCAN and HISS Ca_Si(0) changes its electronic state on the way to the conduction band, probably as its remaining hole hops to the carrier's atom."}, {"member": "V_Si", "note": "It lies on the quasi-cubic site of Si.", "HSE06": 0.36, "DD-r²SCAN": 0.36, "r²SCAN": 0.32}, {"member": "Mn_Si", "note": "It lies on the hexagonal site of Si."}, {"member": "Fe_Si", "note": "It lies on the hexagonal site of Si. Its own record has further notes.", "HSE06": 0.29, "DD-r²SCAN": 0.29, "HISS": 0.32}, {"member": "Co_Si", "note": "It lies on the hexagonal site of Si. Its own record has further notes.", "HISS": 0.32, "r²SCAN": 0.31}, {"member": "Ni_Si", "note": "It lies on the hexagonal site of Si.", "HISS": 0.31}, {"member": "Cu_Si", "note": "It lies on the hexagonal site of Si. Its own record has further notes. r²SCAN's rests on an extended curve.", "HSE06": 0.2, "DD-r²SCAN": 0.2}, {"member": "Zn_Si", "note": "It lies on the hexagonal site of Si. Its own record has further notes.", "HSE06": 0.3}, {"member": "Y_Si", "note": "It lies on the quasi-cubic site of Si. Its own record has further notes. In HSE06, DD-r²SCAN, HISS and r²SCAN Y_Si(0) changes its electronic state on the way to the conduction band, probably as its remaining hole hops to the carrier's atom.", "DD-r²SCAN": 0.43, "HISS": 0.51}, {"member": "Nb_Si", "note": "It lies on the quasi-cubic site of Si.", "HSE06": 0.36, "DD-r²SCAN": 0.36}, {"member": "Mo_Si", "note": "It lies on the quasi-cubic site of Si.", "DD-r²SCAN": 0.34, "r²SCAN": 0.31}, {"member": "Tc_Si", "note": "It lies on the quasi-cubic site of Si."}, {"member": "Ru_Si", "note": "It lies on the hexagonal site of Si."}, {"member": "Rh_Si", "note": "It lies on the hexagonal site of Si.", "HSE06": 0.32, "HISS": 0.36, "r²SCAN": 0.29}, {"member": "Pd_Si", "note": "It lies on the hexagonal site of Si.", "HISS": 0.32}, {"member": "Ag_Si", "note": "It lies on the hexagonal site of Si."}, {"member": "Cd_Si", "note": "It lies on the hexagonal site of Si.", "DD-r²SCAN": 0.29, "HISS": 0.32}, {"member": "Ta_Si", "note": "It lies on the quasi-cubic site of Si.", "HSE06": 0.36, "DD-r²SCAN": 0.36}, {"member": "W_Si", "note": "It lies on the quasi-cubic site of Si.", "HISS": 0.36, "r²SCAN": 0.3}, {"member": "Re_Si", "note": "It lies on the quasi-cubic site of Si.", "HISS": 0.3}, {"member": "Os_Si", "note": "It lies on the quasi-cubic site of Si. Its own record has further notes."}, {"member": "Ir_Si", "note": "It lies on the hexagonal site of Si.", "HSE06": 0.3, "DD-r²SCAN": 0.31, "HISS": 0.34}, {"member": "Pt_Si", "note": "It lies on the hexagonal site of Si. Its own record has further notes.", "HSE06": 0.29, "DD-r²SCAN": 0.3, "HISS": 0.32}, {"member": "Au_Si", "note": "It lies on the hexagonal site of Si.", "r²SCAN": 0.2}, {"member": "Hg_Si", "note": "It lies on the hexagonal site of Si.", "HISS": 0.31}]}, {"quantity": "the classical barrier to capturing an electron, in eV, where the level is in the gap and the curves give one under 2.5", "methods_and_checks": ["DFT, in supercells of 120 to 224 sites, with the screened hybrid HSE06, r²SCAN with 1/ε∞ of exact exchange (DD-r²SCAN), the middle-range hybrid HISS and plain r²SCAN. Each has its own band edges and its own curves, along the line between the two charges' minima. A small v is a vacancy. These missed their lab check: half of 16 in HSE06 were 0.12 to 2.3 eV where the measured activation energy is under 0.09, so a high one doesn't show that the real capture is slow."], "members": [{"member": "Mg_Si", "note": "It lies on the quasi-cubic site of Si. HSE06's is over 2.5."}, {"member": "S_Si", "note": "It lies on the quasi-cubic site of Si. Its own record has further notes. DD-r²SCAN's and HISS's rest on an extended curve."}, {"member": "Ca_Si", "note": "It lies on the quasi-cubic site of Si. Its own record has further notes. HSE06's is over 2.5. In HSE06 Ca_Si(0) changes its electronic state on the way to the conduction band, probably as its remaining hole hops to the carrier's atom."}, {"member": "V_Si", "note": "It lies on the quasi-cubic site of Si. HSE06's rests on an extended curve."}, {"member": "Mn_Si", "note": "It lies on the hexagonal site of Si. HSE06's, DD-r²SCAN's and r²SCAN's rest on an extended curve."}, {"member": "Fe_Si", "note": "It lies on the hexagonal site of Si. Its own record has further notes. HSE06's is over 2.5."}, {"member": "Co_Si", "note": "It lies on the hexagonal site of Si. Its own record has further notes. HSE06's and r²SCAN's rest on an extended curve."}, {"member": "Ni_Si", "note": "It lies on the hexagonal site of Si. HSE06's is over 2.5."}, {"member": "Cu_Si", "note": "It lies on the hexagonal site of Si. Its own record has further notes. HSE06's is over 2.5."}, {"member": "Zn_Si", "note": "It lies on the hexagonal site of Si. Its own record has further notes. HSE06's is over 2.5."}, {"member": "Y_Si", "note": "It lies on the quasi-cubic site of Si. Its own record has further notes. HSE06's is over 2.5. In HSE06 Y_Si(0) changes its electronic state on the way to the conduction band, probably as its remaining hole hops to the carrier's atom."}, {"member": "Nb_Si", "note": "It lies on the quasi-cubic site of Si. HSE06's, DD-r²SCAN's and HISS's rest on an extended curve."}, {"member": "Mo_Si", "note": "It lies on the quasi-cubic site of Si."}, {"member": "Tc_Si", "note": "It lies on the quasi-cubic site of Si. HSE06's and HISS's rest on an extended curve."}, {"member": "Ru_Si", "note": "It lies on the hexagonal site of Si. HSE06's is over 2.5."}, {"member": "Rh_Si", "note": "It lies on the hexagonal site of Si. HSE06's, DD-r²SCAN's, HISS's and r²SCAN's rest on an extended curve."}, {"member": "Pd_Si", "note": "It lies on the hexagonal site of Si. HSE06's is over 2.5."}, {"member": "Ag_Si", "note": "It lies on the hexagonal site of Si. HSE06's is over 2.5."}, {"member": "Cd_Si", "note": "It lies on the hexagonal site of Si. HSE06's is over 2.5."}, {"member": "Ta_Si", "note": "It lies on the quasi-cubic site of Si. HSE06's, DD-r²SCAN's, HISS's and r²SCAN's rest on an extended curve.", "HSE06": 0.08, "r²SCAN": 0.02}, {"member": "W_Si", "note": "It lies on the quasi-cubic site of Si."}, {"member": "Re_Si", "note": "It lies on the quasi-cubic site of Si. HISS's rests on an extended curve."}, {"member": "Os_Si", "note": "It lies on the quasi-cubic site of Si. Its own record has further notes. HSE06's is over 2.5."}, {"member": "Ir_Si", "note": "It lies on the hexagonal site of Si. HSE06's, DD-r²SCAN's, HISS's and r²SCAN's rest on an extended curve."}, {"member": "Pt_Si", "note": "It lies on the hexagonal site of Si. Its own record has further notes. HSE06's and r²SCAN's rest on an extended curve."}, {"member": "Au_Si", "note": "It lies on the hexagonal site of Si. HSE06's is over 2.5."}, {"member": "Hg_Si", "note": "It lies on the hexagonal site of Si. HSE06's is over 2.5."}]}, {"quantity": "the classical barrier to capturing a hole, in eV, where the level is in the gap and the curves give one under 2.5", "methods_and_checks": ["DFT, in supercells of 120 to 224 sites, with the screened hybrid HSE06, r²SCAN with 1/ε∞ of exact exchange (DD-r²SCAN), the middle-range hybrid HISS and plain r²SCAN. Each has its own band edges and its own curves, along the line between the two charges' minima. A small v is a vacancy. These missed their lab check: half of 16 in HSE06 were 0.12 to 2.3 eV where the measured activation energy is under 0.09, so a high one doesn't show that the real capture is slow."], "members": [{"member": "Mg_Si", "note": "It lies on the quasi-cubic site of Si. DD-r²SCAN's rests on an extended curve.", "HSE06": 0.0, "DD-r²SCAN": 0.02, "HISS": 0.01, "r²SCAN": 0.04}, {"member": "S_Si", "note": "It lies on the quasi-cubic site of Si. Its own record has further notes."}, {"member": "Ca_Si", "note": "It lies on the quasi-cubic site of Si. Its own record has further notes. HSE06's, DD-r²SCAN's and HISS's rest on an extended curve.", "HSE06": 0.03, "DD-r²SCAN": 0.08, "HISS": 0.08, "r²SCAN": 0.0}, {"member": "V_Si", "note": "It lies on the quasi-cubic site of Si."}, {"member": "Mn_Si", "note": "It lies on the hexagonal site of Si."}, {"member": "Fe_Si", "note": "It lies on the hexagonal site of Si. Its own record has further notes. HSE06's, DD-r²SCAN's, HISS's and r²SCAN's rest on an extended curve.", "HSE06": 0.04, "HISS": 0.05, "r²SCAN": 0.03}, {"member": "Co_Si", "note": "It lies on the hexagonal site of Si. Its own record has further notes.", "HSE06": 0.08}, {"member": "Ni_Si", "note": "It lies on the hexagonal site of Si. HSE06's, DD-r²SCAN's, HISS's and r²SCAN's rest on an extended curve.", "HSE06": 0.02, "DD-r²SCAN": 0.07, "HISS": 0.03, "r²SCAN": 0.01}, {"member": "Cu_Si", "note": "It lies on the hexagonal site of Si. Its own record has further notes.", "HSE06": 0.02, "DD-r²SCAN": 0.0, "HISS": 0.0}, {"member": "Zn_Si", "note": "It lies on the hexagonal site of Si. Its own record has further notes. DD-r²SCAN's rests on an extended curve.", "HSE06": 0.0, "DD-r²SCAN": 0.0, "HISS": 0.0}, {"member": "Y_Si", "note": "It lies on the quasi-cubic site of Si. Its own record has further notes. HSE06's rests on an extended curve.", "HSE06": 0.02, "DD-r²SCAN": 0.0, "HISS": 0.0}, {"member": "Nb_Si", "note": "It lies on the quasi-cubic site of Si."}, {"member": "Mo_Si", "note": "It lies on the quasi-cubic site of Si. HSE06's, DD-r²SCAN's, HISS's and r²SCAN's rest on an extended curve."}, {"member": "Tc_Si", "note": "It lies on the quasi-cubic site of Si."}, {"member": "Ru_Si", "note": "It lies on the hexagonal site of Si.", "r²SCAN": 0.07}, {"member": "Rh_Si", "note": "It lies on the hexagonal site of Si."}, {"member": "Pd_Si", "note": "It lies on the hexagonal site of Si. HSE06's, DD-r²SCAN's, HISS's and r²SCAN's rest on an extended curve."}, {"member": "Ag_Si", "note": "It lies on the hexagonal site of Si.", "HSE06": 0.01, "DD-r²SCAN": 0.06, "HISS": 0.04, "r²SCAN": 0.0}, {"member": "Cd_Si", "note": "It lies on the hexagonal site of Si.", "HSE06": 0.05, "r²SCAN": 0.0}, {"member": "Ta_Si", "note": "It lies on the quasi-cubic site of Si. HSE06's is over 2.5."}, {"member": "W_Si", "note": "It lies on the quasi-cubic site of Si. HSE06's, DD-r²SCAN's, HISS's and r²SCAN's rest on an extended curve."}, {"member": "Re_Si", "note": "It lies on the quasi-cubic site of Si."}, {"member": "Os_Si", "note": "It lies on the quasi-cubic site of Si. Its own record has further notes. HSE06's, DD-r²SCAN's, HISS's and r²SCAN's rest on an extended curve."}, {"member": "Ir_Si", "note": "It lies on the hexagonal site of Si."}, {"member": "Pt_Si", "note": "It lies on the hexagonal site of Si. Its own record has further notes. HSE06's, DD-r²SCAN's, HISS's and r²SCAN's rest on an extended curve."}, {"member": "Au_Si", "note": "It lies on the hexagonal site of Si. HSE06's, DD-r²SCAN's and r²SCAN's rest on an extended curve.", "HSE06": 0.08, "r²SCAN": 0.01}, {"member": "Hg_Si", "note": "It lies on the hexagonal site of Si.", "HSE06": 0.08, "r²SCAN": 0.0}]}]}